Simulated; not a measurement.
{"formula": "CrPd2Pt", "space_group": "I-4m2", "property": "plasma frequency and Fermi velocity", "method": {"name": "r²SCAN", "program": "The DFT code and BoltzTraP2 26.3.1", "known_error": "In our tests on 28 metals, its plasma frequencies missed the measured ones by 13% in the median and were mostly too high, most of all in the magnets Fe and FeSn, at 1.7 and 2.6 times the measured."}, "notes": ["BoltzTraP2 interpolated the bands from 1863 irreducible k-points. The sums over the Fermi surface are at 300 K, without spin–orbit coupling. The plasma frequency is Drude's, unscreened. All electrons are taken to have one mean free path λ, which isn't calculated. Correlations that make electrons heavier are left out.", "These are the figures of the magnetic order that is given, and can change much with that order.", "The remaining notes are on the crystal's structure and ground state.", "r²SCAN puts the magnetic metals Cr, Fe and Co too low in energy beside many of their compounds, so one that has been made can seem unstable, most of all where that element is among its competing phases.", "r²SCAN can give a metal moments that are too large, or that the real one lacks, and can choose the wrong order."], "values": {"plasma_frequency_eV": 4.2, "rms_fermi_velocity_1e5_m_per_s": 3.41, "resistivity_times_mean_free_path_1e-16_ohm_m2": 10.5, "lowest_plasma_frequency_eV": 3.09, "highest_plasma_frequency_eV": 4.65, "resistivity_times_mean_free_path_along_best_axis_1e-16_ohm_m2": 8.86, "resistivity_times_mean_free_path_along_worst_axis_1e-16_ohm_m2": 16.5}, "structure": {"cell": {"a": 3.886, "c": 7.808}, "sites": [["Cr", "2a", 0, 0, 0], ["Pd", "2b", 0, 0, 0.5], ["Pd", "2c", 0, 0.5, 0.25], ["Pt", "2d", 0, 0.5, 0.75]], "relaxed_in": "r²SCAN", "starting_structure": "a calculated one from the Alexandria database"}, "ground_state": {"method": "r²SCAN", "program": "dft", "energy_above_hull_meV_per_atom": 21, "magnetic_order": "antiferromagnetic"}, "notes_on_the_results": {"notes": ["The plasma frequency is 4.65 eV in the ab plane and 3.09 along c, with a root mean square of 4.20. On their own k-mesh, these sums have 0.85 states per eV and atom at the Fermi level.", "The resistivity times λ is 8.86 × 10⁻¹⁶ Ω m² in the ab plane and 16.5 along c, with a harmonic mean of 10.5."]}, "run_times": {"this_property": ["r²SCAN single point with band energies, 11 runs (8 atoms, 810 k-points, spin-polarised): from 24 s (bands at 108 k-points) to 55 s (bands at 466 k-points) on 16 vCPUs (AMD EPYC), summing to 8.1 min.", "BoltzTraP2, band interpolation and Boltzmann transport, 4 runs (8 atoms): from 9 s (16 bands, 108 irreducible k-points) to 32 s (18 bands, 1,863 irreducible k-points) on 4 vCPUs (AMD EPYC), summing to 63 s.", "Together these used 2.2 vCPU-hours."]}}